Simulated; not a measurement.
{"formula": "KAgBr3", "space_group": "R-3c", "property": "phonon spectrum", "method": {"name": "harmonic phonons by finite displacements in r²SCAN+rVV10", "program": "Our DFT code for the forces and phonopy 4.13 for the interpolation, with our own scripts for the force constants and sums", "known_error": "In our tests of r²SCAN, 11 of 136 crystals with a measured structure had an imaginary mode, and in 7 crystals whose lowest mode was at 20i to 73i cm⁻¹, VASP's lay within 9 cm⁻¹ of it."}, "notes": ["The force constants are from frozen waves at 4 distinct wavevectors, on a superlattice that is at least 14 Å across.", "The electrons are smeared by 0.15 eV, which weakens any anomaly that comes from the Fermi surface.", "The zone's boundary is listed only where a wave doubles the cell.", "In a metal an imaginary mode can depend on the functional: in our test on a compound without moments, one of about 70i cm⁻¹ in r²SCAN was a real 75 in PBEsol.", "The k-points can move a metal's low modes far: in our tests a denser mesh raised one by half in one metal, and made a large imaginary one real in another.", "The dispersion's lines are in the reciprocal axes of the conventional cell, and run from Γ up to the wave that doubles the primitive cell. A point with * is interpolated, which is least sure for the lowest branches, and can make a real mode imaginary.", "A negative frequency is an imaginary one.", "Wavevectors q are in the reciprocal axes of the conventional cell."], "caution": "Some of these results are doubtful; see the notes after them.", "values": {"has_imaginary_modes": true, "most_imaginary_frequency_cm-1": -50, "most_imaginary_at": "Γ", "highest_frequency_cm-1": 196, "optical_frequencies_at_gamma_cm-1": [-50, -50, -4, -4, 41, 45, 48, 48, 50, 72, 72, 72, 72, 75, 75, 77, 99, 99, 102, 102, 134, 137, 137, 174, 190, 195, 195], "frequencies_at_zone_boundary_cm-1": {"q = (0, 1/2, 1)": [-10, 29, 30, 34, 40, 43, 47, 49, 52, 53, 55, 55, 58, 64, 64, 73, 75, 84, 100, 101, 102, 103, 109, 137, 138, 139, 146, 189, 189, 193], "q = (1/2, 0, 1/2)": [17, 17, 34, 34, 37, 37, 46, 46, 54, 54, 60, 60, 72, 72, 87, 87, 90, 90, 101, 101, 104, 104, 111, 111, 162, 162, 166, 166, 186, 186], "q = (0, 0, 3/2)": [27, 27, 27, 27, 51, 51, 59, 59, 59, 59, 59, 59, 62, 62, 91, 91, 91, 91, 100, 100, 100, 100, 106, 106, 165, 165, 165, 165, 181, 181]}, "dispersion_cm-1": {"(ζ, 0, 0)": {"ζ = 0": [-50, -50, -4, -4, 0, 0, 0, 41, 45, 48, 48, 50, 72, 72, 72, 72, 75, 75, 77, 99, 99, 102, 102, 134, 137, 137, 174, 190, 195, 195], "ζ = 3/4*": [21, 25, 32, 32, 41, 46, 48, 49, 51, 52, 62, 62, 68, 74, 77, 78, 85, 90, 99, 101, 101, 103, 105, 118, 138, 162, 166, 175, 180, 196], "ζ = 3/2": [-10, 29, 30, 34, 40, 43, 47, 49, 52, 53, 55, 55, 58, 64, 64, 73, 75, 84, 100, 101, 102, 103, 109, 137, 138, 139, 146, 189, 189, 193]}, "(ζ, ζ, 0)": {"ζ = 0": [-50, -50, -4, -4, 0, 0, 0, 41, 45, 48, 48, 50, 72, 72, 72, 72, 75, 75, 77, 99, 99, 102, 102, 134, 137, 137, 174, 190, 195, 195], "ζ = 1/3*": [14, 30, 33, 34, 38, 42, 43, 47, 47, 52, 56, 60, 71, 73, 77, 82, 84, 86, 102, 102, 103, 104, 115, 117, 138, 146, 167, 177, 187, 193], "ζ = 1/2": [-10, 29, 30, 34, 40, 43, 47, 49, 52, 53, 55, 55, 58, 64, 64, 73, 75, 84, 100, 101, 102, 103, 109, 137, 138, 139, 146, 189, 189, 193]}, "(0, 0, ζ)": {"ζ = 0": [-50, -50, -4, -4, 0, 0, 0, 41, 45, 48, 48, 50, 72, 72, 72, 72, 75, 75, 77, 99, 99, 102, 102, 134, 137, 137, 174, 190, 195, 195], "ζ = 3/4*": [8, 8, 19, 19, 35, 46, 49, 51, 51, 54, 61, 61, 68, 69, 69, 72, 82, 82, 86, 99, 99, 101, 101, 126, 140, 140, 176, 187, 189, 189], "ζ = 3/2": [27, 27, 27, 27, 51, 51, 59, 59, 59, 59, 59, 59, 62, 62, 91, 91, 91, 91, 100, 100, 100, 100, 106, 106, 165, 165, 165, 165, 181, 181]}}, "density_of_states": {"bin_width_cm-1": 10, "percent_of_modes": [1, 3, 5, 7, 12, 10, 5, 9, 7, 2, 13, 2, 2, 3, 3, 2, 2, 2, 5, 4], "percent_imaginary": 0.7}, "mean_frequency_cm-1": null, "zero_point_energy_meV_per_atom": null, "vibrational_entropy_J_per_K_mol_atoms": null, "isochoric_heat_capacity_J_per_K_mol_atoms": null}, "structure": {"cell": {"a": 7.532, "c": 17.904}, "sites": [["K", "6a", 0, 0, 0.25], ["Ag", "6b", 0, 0, 0], ["Br", "18e", 0.4443, 0, 0.25]], "relaxed_in": "r²SCAN+rVV10", "starting_structure": "a calculated one from the Materials Project"}, "ground_state": {"method": "r²SCAN+rVV10", "program": "our DFT code", "energy_above_hull_meV_per_atom": 9, "magnetic_order": "none"}, "notes_on_the_results": {"notes": ["The imaginary modes weren't calculated again with more k-points, although too few can make one where the bands are steep.", "There are imaginary modes at 2 of the 4 wavevectors that were calculated. The lowest calculated mode is 50i cm⁻¹ at Γ. It has 100% of its kinetic energy on Br, and moves the atoms mostly perpendicular to c. Br moves furthest. So the crystal, as calculated, would distort at 0 K, unless zero-point motion prevents it. Heat can make such a structure stable, which harmonic phonons can't show.", "The sums over the modes don't count as values, since they need every mode to be real. With every imaginary mode, which is 0.7% of all, taken as a real one of the same size, the sums over the zone give a mean frequency of 87 cm⁻¹, a zero-point energy of 16.1 meV per atom, and at 298 K an entropy of 51.8 and a heat capacity of 24.5 J/(K·mol of atoms).", "It's calculated as a metal, without LO–TO splitting, so if the real crystal has a gap, the top of each band of modes may be too low.", "The remaining notes are on the crystal's structure and ground state.", "The crystal's relaxation began in space group R3c with 10 atoms in the primitive cell, and ended within 0.03 Å of the higher symmetry of space group R-3c.", "The crystal lies 9 meV per atom above another structure of this formula, one from Alexandria in space group Pnma.", "By the formula's charges, there are holes on its Ag or its anions, which r²SCAN+rVV10 may spread too far. So the real crystal may have moments or a gap, as most other salts with such holes do in our calculations."]}, "run_times": {"this_property": ["Our DFT code, r²SCAN+rVV10 single point (10 atoms, 6×6×6 k-mesh): 47 s on 4 vCPUs (Intel Xeon).", "Our DFT code, r²SCAN+rVV10 single point, 29 runs: from 10 s (10 atoms, 6×6×6 k-mesh) to 87 s (20 atoms, 108 k-points) on 16 vCPUs, summing to 14 min.", "phonopy, phonon spectrum and thermal properties from given force constants (10 atoms): 1 s on 4 vCPUs (AMD EPYC).", "phonopy, phonon density of states from given force constants (10 atoms): 1 s on 4 vCPUs (AMD EPYC).", "phonopy, phonon dispersion from given force constants (10 atoms): 1 s on 4 vCPUs (AMD EPYC).", "Together these used 3.7 vCPU-hours."]}}